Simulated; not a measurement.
{"formula": "Ca6RuSb2", "space_group": "P-62m", "property": "relaxed structure and formation energy", "method": {"name": "r²SCAN+rVV10", "program": "dft"}, "notes": ["A learned potential took the relaxation's first steps, and DFT finished it. No distortion of lower symmetry was looked for, except any that an order of spins or orbitals brings, so the crystal may be unstable against one.", "The values with spin–orbit coupling rest on a further run, with no atom moved and the spins started along c. All the others leave it out.", "The hull is built from a list of measured and predicted phases of these elements, in the same method. Most of those were relaxed by a learned potential and then loosely by DFT, which in a few left the potential's cell as it was.", "In our tests the cohesive energies of 22 transition metals missed by 0.4 eV per atom on average, and a compound carries its elements' errors in proportion.", "The states at the Fermi level are averaged over about 0.1 eV.", "A label such as Ca1 counts that element's sites, in the structure's order.", "The formation energy is relative to fcc Ca, hcp Ru and rhombohedral Sb.", "Our list of phases has no other structure of this formula, so none was compared.", "The magnetic orders were compared without spin–orbit coupling, which is strong on Ru, and can change which is lowest.", "r²SCAN+rVV10 can give a metal moments that are too large, or that the real one lacks, and can choose the wrong order."], "structure": {"cell": {"a": 8.199, "c": 4.437}, "sites": [["Ca", "3f", 0.4072, 0, 0], ["Ca", "3g", 0.7601, 0, 0.5], ["Ru", "1a", 0, 0, 0], ["Sb", "2d", "1/3", "2/3", 0.5]], "relaxed_in": "r²SCAN+rVV10", "before_relaxation": {"source": "a calculated one from the Alexandria database", "space_group": "P-62m", "cell": {"a": 8.261, "c": 4.489}, "sites": [["Ca", "3f", 0.4004, 0, 0], ["Ca", "3g", 0.7602, 0, 0.5], ["Ru", "1a", 0, 0, 0], ["Sb", "2d", "1/3", "2/3", 0.5]]}}, "values": {"formation_energy_eV_per_atom": -0.631, "energy_above_hull_meV_per_atom": 79, "cohesive_energy_eV_per_atom": 3.47, "band_gap_eV": 0.0, "states_at_fermi_level_per_eV_per_atom": 0.33, "unenhanced_sommerfeld_coefficient_mJ_per_K2_per_mol_of_atoms": 0.78, "density_g_per_cm3": 3.76, "volume_Å3_per_atom": 28.7, "magnetic_order": "antiferromagnetic", "kind_of_order_is_decided_in_this_method": true, "net_moment_μB_per_formula_unit": 0.0, "formation_energy_with_spin_orbit_eV_per_atom": -0.631, "band_gap_with_spin_orbit_eV": 0.0, "states_at_fermi_level_with_spin_orbit_per_eV_per_atom": 0.31, "dimensions_of_bonding": 3, "is_polar": false, "nearest_neighbours_Å": {"Ca–Ru": 2.96, "Ca–Sb": 3.19}, "neighbours": {"Ca1": "4 Sb at 3.33 Å, 1 Ru at 3.34 Å and 6 Ca (2 at 3.65 and 4 at 3.66 Å)", "Ca2": "2 Ru at 2.96 Å, 2 Sb at 3.19 Å and 8 Ca (2 at 3.41, 2 at 3.65 and 4 at 3.66 Å)", "Ru": "9 Ca (6 at 2.96 and 3 at 3.34 Å) [tricapped trigonal prism]", "Sb": "9 Ca (3 at 3.19 and 6 at 3.33 Å) [tricapped trigonal prism]"}, "lowest_mixture_of_other_formulas": [{"formula": "Ca2Sb", "space_group": "I4/mmm", "share_of_atoms": 0.667, "formation_energy_eV_per_atom": -1.066, "structure_is_from": "the Materials Project"}, {"formula": "Ca", "share_of_atoms": 0.222}, {"formula": "Ru", "share_of_atoms": 0.111}], "energy_above_that_mixture_meV_per_atom": 79}, "notes_on_the_results": {"on_the_method": {"known_error": "On compounds with a large volume per atom in our tests, it missed measured formation enthalpies by 0.06 eV per atom and volumes by 1.7% on average. Its competing phases and elements may have used any of our builds. Put on one zero, their energies agreed within 0.13 meV per atom in nine of ten, but about one magnetic run in fifty ended in another state."}}, "run_times": {"relaxation_and_ground_state": ["The learned potential PET-MAD, first guess at the structure, which DFT may not use (9 atoms): 9 s on 4 vCPUs (AMD EPYC).", "r²SCAN+rVV10 single point, 4 runs (9 atoms): from 12 s (200 k-points, light settings) to 34 s (288 k-points, spin-polarised, light settings) on 4 vCPUs (AMD EPYC), summing to 89 s.", "r²SCAN+rVV10 single point, 6 runs (spin-polarised): from 12 s (18 atoms, 100 k-points, light settings) to 28 s (18 atoms, 6×6×6 k-mesh) on 16 vCPUs (AMD EPYC), summing to 2.0 min.", "r²SCAN+rVV10 relaxation, 2 runs (spin-polarised): 20 s (9 atoms, 225 k-points, 5 steps) and 23 s (18 atoms, 5×5×5 k-mesh, 4 steps) on 16 vCPUs (AMD EPYC).", "r²SCAN+rVV10 single point with band energies (18 atoms, 6×6×6 k-mesh, bands at 58 k-points, spin-polarised): 55 s on 16 vCPUs (AMD EPYC).", "r²SCAN+rVV10 single point with density of states (18 atoms, 4×4×4 k-mesh, 8×8×8 k-mesh for the density of states, spin-polarised): 32 s on 16 vCPUs (AMD EPYC).", "r²SCAN+rVV10+SOC single point with density of states (18 atoms, 4×4×4 k-mesh, 8×8×8 k-mesh for the density of states): 91 s on 16 vCPUs (AMD EPYC).", "Together these used 98 vCPU-minutes."]}}